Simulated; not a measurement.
{"formula": "Ca2Rh2In3", "space_group": "C2/m", "property": "plasma frequency and Fermi velocity", "method": {"name": "r²SCAN", "program": "The DFT code and BoltzTraP2 26.3.1", "known_error": "In our tests on 28 metals, its plasma frequencies missed the measured ones by 13% in the median and were mostly too high, most of all in the magnets Fe and FeSn, at 1.7 and 2.6 times the measured."}, "notes": ["BoltzTraP2 interpolated the bands from 2871 irreducible k-points. The sums over the Fermi surface are at 300 K, without spin–orbit coupling. The plasma frequency is Drude's, unscreened. All electrons are taken to have one mean free path λ, which isn't calculated. Correlations that make electrons heavier are left out."], "structure": {"cell": {"a": 10.407, "b": 4.231, "c": 7.678, "beta": 112.92}, "sites": [["Ca", "4i", 0.3525, 0, 0.216], ["Rh", "4i", 0.3693, 0, 0.7953], ["In", "2a", 0, 0, 0], ["In", "4i", 0.1362, 0, 0.4485]], "relaxed_in": "r²SCAN", "starting_structure": "a calculated one from the Alexandria database"}, "values": {"plasma_frequency_eV": 3.56, "rms_fermi_velocity_1e5_m_per_s": 5.07, "resistivity_times_mean_free_path_1e-16_ohm_m2": 21.2, "lowest_plasma_frequency_eV": 2.77, "highest_plasma_frequency_eV": 4.37, "resistivity_times_mean_free_path_along_best_axis_1e-16_ohm_m2": 14.9, "resistivity_times_mean_free_path_along_worst_axis_1e-16_ohm_m2": 32.5}, "ground_state": {"method": "r²SCAN", "program": "dft", "energy_above_hull_meV_per_atom": 4, "magnetic_order": "none"}, "notes_on_the_results": {"notes": ["The plasma frequency is 4.37 eV along b, 3.37 at 9° from the normal to the ab plane and 2.77 at 9° from a, with a root mean square of 3.56. On their own k-mesh, these sums have 0.42 states per eV and atom at the Fermi level.", "The resistivity times λ is 14.9 × 10⁻¹⁶ Ω m² along b, 23.1 normal to the ab plane and 32.5 along a, with a harmonic mean of 21.2."]}, "run_times": {"this_property": ["r²SCAN single point with band energies, 8 runs (7 atoms, 288 k-points): from 10 s (bands at 134 k-points) to 23 s (bands at 1,435 k-points) on 16 vCPUs (AMD EPYC), summing to 2.2 min.", "BoltzTraP2, band interpolation and Boltzmann transport, 4 runs (7 atoms): from 4 s (3 bands, 134 irreducible k-points) to 62 s (4 bands, 2,871 irreducible k-points) on 4 vCPUs (AMD EPYC), summing to 81 s.", "Together these used 41 vCPU-minutes."]}}